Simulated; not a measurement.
{"formula": "KPbPu2Cl8", "space_group": "Pmmm", "property": "band gap", "method": {"name": "HSE06, without phonons or spin–orbit coupling", "program": "dft", "known_error": "We have no test on such magnets, and in our tests on four magnetic dioxides of actinides HSE06 missed the measured gap by 0.3 eV on average."}, "notes": ["The least direct gap is taken within one spin.", "Spin–orbit coupling, which is left out, may narrow or close this gap.", "In our tests on 186 insulators with lead, it took 0.3 eV off the gap in the median, and up to 1.4.", "HSE06 with spin–orbit coupling isn't set up here for magnets.", "Coordinates of k are in the reciprocal axes of the conventional cell.", "The remaining notes are on the crystal's structure and ground state.", "A partly filled 5f shell has several states in r²SCAN, and a calculation can end in one that is up to 0.1 eV per atom above the lowest, with another gap and another ranking of the magnetic orders. In our tests, r²SCAN's volumes for metals with moments on plutonium ran from 6% too small to 10% too large.", "The ground state's moments on plutonium are the spins alone, without the orbital moments that spin–orbit coupling brings. The real moments on plutonium, and their order, may be quite different, and in many such metals they vanish.", "Without a U, r²SCAN+rVV10 can turn an insulating oxide or halide with moments into a metal.", "r²SCAN+rVV10 can give a metal moments that are too large, or that the real one lacks, and can choose the wrong order."], "caution": "The crystal's structure or ground state is in some doubt; see the notes after the results.", "values": {"band_gap_eV": 0.11, "gap_type": "indirect, but nearly direct", "valence_top_at": "zone-boundary point k = (0.5, 0.5, 0.5)", "conduction_bottom_at": "zone-boundary point k = (0, 0.5, 0.5)", "least_direct_gap_eV": 0.13, "least_direct_gap_at": "zone-boundary point k = (0.5, 0, 0.5)", "band_gap_with_spin_orbit_eV": null}, "structure": {"cell": {"a": 4.892, "b": 7.007, "c": 9.598}, "sites": [["K", "1a", 0, 0, 0], ["Pb", "1c", 0, 0, 0.5], ["Pu", "2t", 0.5, 0.5, 0.2442], ["Cl", "2o", 0.5, 0.2665, 0], ["Cl", "2p", 0.5, 0.2562, 0.5], ["Cl", "4u", 0, 0.2648, 0.2583]], "relaxed_in": "r²SCAN+rVV10", "starting_structure": "a calculated one from the Alexandria database"}, "ground_state": {"method": "r²SCAN+rVV10", "program": "dft", "energy_above_hull_meV_per_atom": 62, "band_gap_eV": 0.0, "band_gap_with_spin_orbit_eV": 0.0, "magnetic_order": "ferromagnetic", "kind_of_order_is_decided_in_this_method": false}, "notes_on_the_results": {"notes": ["Both edges belong to the majority spin.", "The remaining notes are on the crystal's structure and ground state.", "The crystal's relaxation moved far from the starting structure.", "The crystal's relaxation began in space group P2/m with 12 atoms in the primitive cell, and ended within 0.03 Å of the higher symmetry of space group Pmmm.", "The magnetic order is undecided, since the lowest states are too close to rank with confidence.", "The ground state's Fermi level lies about 0.1 eV below a gap of about 0.3 eV, with 1 hole between them for every 12 atoms. DFT can miss strong correlation in the 5f bands of plutonium, so the real states at the Fermi level may be quite different."]}, "run_times": {"this_property": ["HSE06 single point with band energies, 3 runs (12 atoms, 72 k-points, spin-polarised): from 6.7 min to 65 min (both of those: bands at 7 k-points) on 32 vCPUs (Intel Xeon), summing to 79 min.", "PBEsol+U single point, 2 runs (12 atoms, 12 k-points, spin-polarised): 21 to 51 s each on 4 vCPUs (Intel Xeon).", "PBEsol+U search for the lowest filling of the orbitals (12 atoms, 12 k-points, spin-polarised, light settings): 4.4 min on 4 vCPUs (Intel Xeon).", "Together these used 42 vCPU-hours."]}}